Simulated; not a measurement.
{"formula": "CsRh3S5", "space_group": "C2/m", "property": "relaxed structure and formation energy", "method": {"name": "r²SCAN", "program": "dft", "known_error": "On compounds other than oxides and halides in our tests, it missed measured formation enthalpies by 0.06 eV per atom and volumes by 1.6% on average. Its competing phases and elements may have used any of our builds. Put on one zero, their energies agreed within 0.13 meV per atom in nine of ten, but about one magnetic run in fifty ended in another state."}, "notes": ["A learned potential took the relaxation's first steps, and DFT finished it. No distortion of lower symmetry was looked for, except any that an order of spins or orbitals brings, so the crystal may be unstable against one.", "The hull is built from a list of measured and predicted phases of these elements, in the same method. Most of those were relaxed by a learned potential and then loosely by DFT, which in a few left the potential's cell as it was.", "In our tests the cohesive energies of 22 transition metals missed by 0.4 eV per atom on average, and a compound carries its elements' errors in proportion.", "A label such as Rh1 counts that element's sites, in the structure's order.", "The formation energy is relative to bcc Cs, fcc Rh and orthorhombic S₈.", "Our list of phases has no other structure of this formula, so none was compared."], "caution": "Some of these results are doubtful; see the notes after them.", "values": {"formation_energy_eV_per_atom": -0.748, "energy_above_hull_meV_per_atom": 0, "cohesive_energy_eV_per_atom": 4.28, "band_gap_eV": 0.27, "gap_is_direct": false, "least_direct_gap_eV": 0.71, "density_g_per_cm3": 5.58, "volume_Å3_per_atom": 19.89, "magnetic_order": "none", "dimensions_of_bonding": 3, "is_polar": false, "nearest_neighbours_Å": {"Rh–S": 2.32, "Cs–S": 3.35}, "neighbours": {"Cs": "8 S at 3.35 to 3.71 Å and 2 Cs at 3.57 Å", "Rh1 and Rh2": "6 S at 2.38 to 2.43 Å [RhS₆ octahedron, angles 83 to 97°]", "Rh3 and Rh4": "6 S at 2.32 to 2.51 Å and 1 Rh at 2.89 Å [RhS₆ octahedron, angles 82 to 101°]", "S1": "5 Rh (1 at 2.40 and 4 at 2.51 Å)", "S2": "3 Rh (2 at 2.34 and 1 at 2.43 Å) and 3 Cs (2 at 3.56 and 1 at 3.71 Å)", "S3": "3 Rh (1 at 2.32 and 2 at 2.35 Å) and 2 Cs at 3.43 Å", "S4": "3 Rh (1 at 2.37 and 2 at 2.39 Å) and 2 Cs at 3.35 Å", "S5": "4 Rh (1 at 2.36, 2 at 2.38 and 1 at 2.49 Å) and 1 Cs at 3.48 Å"}, "lowest_mixture_of_other_formulas": [{"formula": "CsRh5S8", "space_group": "C2/m", "share_of_atoms": 0.849, "formation_energy_eV_per_atom": -0.709, "structure_is_from": "Alexandria"}, {"formula": "Cs2Rh3S4", "space_group": "Fmmm", "share_of_atoms": 0.091, "formation_energy_eV_per_atom": -0.858, "structure_is_from": "Alexandria"}, {"formula": "Cs2S2", "space_group": "Immm", "share_of_atoms": 0.061, "formation_energy_eV_per_atom": -1.132, "structure_is_from": "the Materials Project"}], "energy_above_that_mixture_meV_per_atom": 0}, "structure": {"cell": {"a": 19.404, "b": 3.573, "c": 12.285, "beta": 122.77}, "sites": [["Cs", "4i", 0.2464, 0, 0.3367], ["Rh", "2a", 0, 0, 0], ["Rh", "2c", 0, 0, 0.5], ["Rh", "4i", 0.3376, 0, 0.1121], ["Rh", "4i", 0.4853, 0, 0.7327], ["S", "4i", 0.0728, 0, 0.8926], ["S", "4i", 0.0837, 0, 0.4082], ["S", "4i", 0.2416, 0, 0.8904], ["S", "4i", 0.4236, 0, 0.8548], ["S", "4i", 0.4307, 0, 0.3522]], "relaxed_in": "r²SCAN", "before_relaxation": {"source": "a guess, made by putting other elements into another crystal's structure, and relaxing or resizing it with learned potentials", "space_group": "C2/m", "cell": {"a": 19.408, "b": 3.584, "c": 12.301, "beta": 122.91}, "sites": [["Cs", "4i", 0.2486, 0, 0.3363], ["Rh", "2a", 0, 0, 0], ["Rh", "2c", 0, 0, 0.5], ["Rh", "4i", 0.3389, 0, 0.1116], ["Rh", "4i", 0.4838, 0, 0.7322], ["S", "4i", 0.0685, 0, 0.8881], ["S", "4i", 0.0844, 0, 0.4095], ["S", "4i", 0.2397, 0, 0.8925], ["S", "4i", 0.423, 0, 0.8554], ["S", "4i", 0.4325, 0, 0.3529]]}}, "notes_on_the_results": {"notes": ["With a gap as narrow as this crystal's, r²SCAN can put the wrong valley lowest, as it does in Ge.", "Through their 6 S, Rh1 and Rh2 each share edges with 6 Rh, and corners with 4 Rh (Rh–S–Rh 129 to 131°). Through its 6 S, Rh3 shares a face with 1 Rh, edges with 4 Rh, and corners with 6 Rh (Rh–S–Rh 129 to 132°). Through its 6 S, Rh4 shares a face with 1 Rh, edges with 6 Rh, and corners with 2 Rh (Rh–S–Rh 132°). That count leaves out Cs.", "The relaxed crystal is itself among the listed phases, one built by analogy with a form of RbCr₃S₅.", "No moments survive from a start with parallel spins.", "The band gap is indirect, from a point near k = (0.26, 0.13, 0.41) to a point near k = (0, 0.38, 0.49). The least direct gap lies at a point near k = (0.18, 0.29, −0.55). Here k is in the reciprocal axes of the conventional cell.", "In r²SCAN, a gap as narrow as this crystal's is often half the real one, or less."]}, "run_times": {"relaxation_and_ground_state": ["The learned potential PET-MAD, first guess at the structure, which DFT may not use (18 atoms): 16 s on 4 vCPUs (AMD EPYC).", "r²SCAN single point, 3 runs (18 atoms, 40 k-points): from 16 s (light settings) to 39 s (spin-polarised) on 4 vCPUs (Intel Xeon), summing to 83 s.", "r²SCAN single point, 2 runs (18 atoms): 21 s (135 k-points) and 22 s (160 k-points) on 16 vCPUs (Intel Xeon).", "r²SCAN relaxation (18 atoms, 60 k-points, 6 steps): 26 s on 16 vCPUs (Intel Xeon).", "r²SCAN single point with band energies, 3 runs (18 atoms, 81 k-points): from 13 s (bands at 45 k-points) to 27 s (bands at 140 k-points) on 16 vCPUs (Intel Xeon), summing to 63 s.", "Together these used 42 vCPU-minutes."]}}